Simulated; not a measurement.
{"formula": "AuIn5Se8", "space_group": "F-43m", "property": "band gap", "method": {"name": "HSE06, without phonons or spin–orbit coupling, but for the values that name the coupling", "program": "dft", "known_error": "In our tests HSE06 closed several narrow gaps, of up to 0.3 eV, and an optical one of 0.75 eV. A zero can also be false where the real crystal has a lower symmetry."}, "notes": ["The calculation keeps the crystal's symmetry, so it could miss a gap that needs orbitals or charges to order, or atoms to pair."], "caution": "The crystal's structure or ground state is in some doubt; see the notes after the results.", "values": {"band_gap_eV": 0.0, "band_gap_with_spin_orbit_eV": 0.0}, "structure": {"cell": {"a": 11.337}, "sites": [["Au", "4a", 0, 0, 0], ["In", "4c", 0.25, 0.25, 0.25], ["In", "16e", 0.6309, 0.6309, 0.6309], ["Se", "16e", 0.3841, 0.3841, 0.3841], ["Se", "16e", 0.8693, 0.8693, 0.8693]], "relaxed_in": "r²SCAN+rVV10", "starting_structure": "a calculated one from the Alexandria database"}, "ground_state": {"method": "r²SCAN+rVV10", "program": "dft", "energy_above_hull_meV_per_atom": 20, "band_gap_eV": 0.0, "band_gap_with_spin_orbit_eV": 0.0, "magnetic_order": "none"}, "notes_on_the_results": {"notes": ["The valence and conduction bands overlap, by at least 0.13 eV.", "When HSE06 is made self-consistent with spin–orbit coupling, any gap is still under 0.05 eV.", "The remaining notes are on the crystal's structure and ground state.", "The ground state's bands, in r²SCAN+rVV10, touch or overlap only slightly, and that functional can close a real gap.", "Spin–orbit coupling takes the ground state's density of states at the Fermi level from 0.04 to 0.01 per eV per atom."]}, "run_times": {"this_property": ["HSE06 single point with band energies (14 atoms, 4×4×4 k-mesh, bands at 1 k-point): 45 s on 16 vCPUs (AMD EPYC).", "HSE06+SOC single point with band energies (14 atoms, 4×4×4 k-mesh, bands at 1 k-point): 6.0 min on 32 vCPUs (AMD EPYC).", "Together these used 3.4 vCPU-hours."]}}